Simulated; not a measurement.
{"formula": "MnSn2I6", "space_group": "P-31m", "property": "refractive index and optical absorption", "method": {"name": "r²SCAN+U+rVV10 by independent particles, moved to HSE06's gap, without excitons, local fields, phonons or spin–orbit coupling", "program": "dft", "known_error": "We have no test on magnets, and in our tests on 54 other crystals with direct gaps over 1.2 eV, it missed the refractive index measured below the gap by 3% on average."}, "notes": ["In a magnet one shift for all transitions is crude, and those within an ion's own shell, which colour many such crystals, are missing. Local fields would lower the index and the absorption most for light polarised perpendicular to its layers. In our tests on four layered semiconductors, that index less the one within the layers was 0.2 to 0.6 too high, so a large birefringence may be half the real one, and a small one many times too small or of the wrong sign. If p, d or f levels of I form a band edge, spin–orbit coupling mixes them, which can brighten a weak or forbidden transition, though not one that parity forbids, and can shrink the spread between polarisations.", "Spin–orbit coupling, which is left out, narrows the band gap by an estimated 0.10 eV, and may move the onsets by as much.", "The onsets share the error of HSE06's gap. We have no test on such magnets, and in our tests on 44 magnetic insulators of 3d metals HSE06 missed the measured gap by 0.7 eV on average.", "The remaining notes are on the crystal's structure and ground state.", "In our tests on five chlorides and bromides, the gap in r²SCAN with a U was up to 1.5 eV too narrow.", "With spin–orbit coupling a gap in r²SCAN+U+rVV10 is usually too narrow, so it needn't be nearer the real one than the gap without.", "r²SCAN+U+rVV10 can choose the wrong magnetic order, or give one to a crystal that really has none."], "caution": "The crystal's structure or ground state is in some doubt; see the notes after the results.", "values": {"refractive_index_at_long_wavelengths": 2.49, "electronic_permittivity": 6.21, "refractive_index_at_589_nm": 2.72, "refractive_index_at_589_nm_by_polarisation": {"across c": 2.78, "along c": 2.61}, "birefringence_at_long_wavelengths": 0.121, "birefringence_at_589_nm": 0.176, "abbe_number": null, "onset_of_direct_absorption_at_1_per_μm_eV": 3.0, "onset_above_band_gap_eV": 0.32, "onset_of_direct_absorption_at_10_per_μm_eV": 3.19, "direct_absorption_at_589_nm_per_μm": 0, "efficiency_of_an_ideal_solar_cell_0.5_μm_thick_by_direct_absorption_percent": 4.6}, "structure": {"cell": {"a": 7.619, "c": 6.951}, "sites": [["Mn", "1a", 0, 0, 0], ["Sn", "2c", "1/3", "2/3", 0], ["I", "6k", 0.3101, 0, 0.2536]], "relaxed_in": "r²SCAN+U+rVV10 (U = 1.7 eV on Mn)", "starting_structure": "a calculated one from the Alexandria database"}, "ground_state": {"method": "r²SCAN+U+rVV10", "program": "dft", "energy_above_hull_meV_per_atom": 10, "magnetic_order": "antiferromagnetic"}, "notes_on_the_results": {"notes": ["Every transition is moved up by 0.38 eV, which makes the least direct gap 2.67 eV, as in HSE06. That is also its band gap.", "The transition across r²SCAN+U+rVV10's least direct gap is forbidden or nearly so: its Kane energy 2|p|²/m is under 0.01 eV. The first transition at that point whose mean Kane energy is 1 eV or more lies 0.65 eV higher.", "Direct absorption that is under 1 per μm, but can still matter in a thick piece, begins at the least direct gap of 2.67 eV.", "Some polarisation reaches 1 per μm at 2.89 eV, and at 3.03 eV all of them do, a spread of 0.14 eV. By axis, it is first reached at 3.03 eV across c and 2.89 eV along c.", "Up to 10 eV, the mean ε₂, smoothed by 0.1 eV, has peaks of 11 at 5.0 eV and 5.2 at 8.7 eV.", "The mean index rises by 0.2295 from 656 to 486 nm, for an Abbe number of 7.5, which doesn't count, since the crystal absorbs at or near those wavelengths.", "Sunlight (AM1.5G) offers 4.3 mA/cm² above the band gap of 2.67 eV, of which a film 500 nm thick on a mirror, with no reflection at its front, absorbs 2.1. With only the radiative loss of a perfect absorber with that gap, a film's efficiency would be 4.6%.", "The remaining notes are on the crystal's structure and ground state.", "The ground state's band edges weren't searched for again with spin–orbit coupling, so its gap with that may be too wide."]}, "run_times": {"this_property": ["HSE06 single point with band energies (18 atoms, 12 k-points, bands at 6 k-points, spin-polarised): 90 s on 32 vCPUs (AMD EPYC).", "PBEsol+U single point (18 atoms, 6 k-points, spin-polarised): 8 s on 4 vCPUs (Intel Xeon 6975P-C).", "HSE06 single point (18 atoms, 12 k-points, spin-polarised): 2.0 min on 32 vCPUs (AMD EPYC).", "r²SCAN+U+rVV10 single point with independent-particle optics (18 atoms, 96 k-points, 272 bands, k·p interpolation between the k-points, spin-polarised): 3.4 min on 16 vCPUs (AMD EPYC).", "r²SCAN+U+rVV10 single point with independent-particle optics (18 atoms, 96 k-points, 1 k-point for the optics, 49 empty bands, spin-polarised): 76 s on 16 vCPUs (AMD EPYC).", "Together these used 3.1 vCPU-hours."]}}